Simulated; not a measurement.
{"material": "A monolayer of NbOI₂, of NbOI₂'s type, at −2% strain along x (with y held)", "series": ["A monolayer of NbOI₂: the strain along x (with y held) changes"], "method": "Plane-wave PAW DFT in VASP, with static nuclei and a dipole correction, for a free-standing layer. It's relaxed in r²SCAN+rVV10 at 700 eV and 8×4 k-points, and everything is relaxed again in each of r²SCAN, PBEsol and LDA. The strain is from each method's own relaxed lattice (positive is tensile), and is held. No larger cell was tried, so an antipolar or other form could lie lower. HSE06 gives single points on the r²SCAN+rVV10 structures, at 450 eV and 6×4 k-points. Levels are generalised Kohn–Sham ones, on the mesh and the lines of symmetry, or for HSE06 on its mesh and at the main method's edges and valleys. Spin–orbit coupling is left out unless it's named, and starts with spin were tried in r²SCAN+rVV10. The layer's type of structure is assumed, and it may never have been made in that form. The polar form is tested by shaking it and relaxing it again without symmetry, in one cell. A reversal is the same in every cell, on the polar form's lattice. Its path is a climbing-image elastic band without symmetry, by way of the lowest of several forms that lie midway between the polarities. Any other of those that lies under that band's top gets a band too, and the lowest top, to within 1%, is the barrier. It's tested for a lower way beside it, by its curvatures or, if it's a midway form, by a shake. HSE06's barrier is only the highest of its energies at the summits and wells of r²SCAN+rVV10's path, and not its own saddle's. Real layers switch by nuclei and moving walls, so the barrier gives no coercive field or Curie temperature. The FFT grids are set by hand, so that compared runs share them, and VASP warns wherever one is under its accurate size.", "definitions": "The layer has metal–oxygen chains along x, which halogens bridge along y, in a rectangular cell of 8 atoms. Its polar shift is the metals' along x, from midway between their oxygens. The pairing is the difference between the long and short metal–metal distances along y. The polarisation is the dipole per area, from Berry phases on the straight way from no shift, and the effective charge is a metal's share of that dipole over the shift.", "known_errors": ["Against measurements, r²SCAN+rVV10's mean absolute error, as a share of their mean, is 0.4% for lattice constants (16 values; 8% in changes between like cases, with 15 of 16 the right way; mark met); 21% for polar displacements in the types of NbOI₂ and CuInP₂S₆ (8 values, mostly too low; 33% in changes between like cases, with 5 of 5 the right way; mark missed); 5% for the metals' pairing in NbOI₂'s type (3 values, mostly too high; 16% in changes between like cases, with 3 of 3 the right way; mark met); and it's right on whether one cell is polar, antipolar or centred for 17 of 17 compounds (mark met). The marks are our own, and were set beforehand. Nearly all those measurements are of bulk crystals, and some at room temperature. They don't include the lattices of SnS, SnSe, GeS or GeSe, on which the methods differ far more.", "Polarisations and barriers weren't checked against measurements. In an early sample of these monolayers, r²SCAN+rVV10's barriers differ from the RPA's by 4.6% (4 cases, mostly above, and 8% at worst). A barrier depends steeply on the lattice. Repeats with other shakes and four times the search found no lower form, and moved the relaxed barriers by up to 0.2 meV a cell in SnS, GeSe and In₂Se₃, and 2.5 meV (0.9%) in CuInP₂S₆.", "In an early sample, Quantum ESPRESSO differs from VASP by 0.1% (2 cases, mostly below, and 0.8% at worst) in the polarisation, and 3.0% (2 cases, and 47% at worst) in the barrier. Each such percentage is the sum of the differences' sizes over the sum of the values'. A later case can differ by more than the sample's worst.", "Band edges and gaps weren't checked against measurements. These methods' gaps, HSE06's included, are usually under a free layer's quasiparticle gap."], "verdict": {"r²SCAN+rVV10": "It has no polar well of 0.1 meV a cell or more.", "r²SCAN": "It has no polar well of 0.1 meV a cell or more.", "PBEsol": "It has no polar well of 0.1 meV a cell or more.", "LDA": "It has no polar well along x. When shaken it falls by 1.4 meV a cell, to a form whose shift is 0.00 Å in size. So no barrier is given.", "methods_agree_on_whether_it_has_a_stable_polar_form": "yes"}, "form_relaxed_from_a_polar_start": {"r²SCAN+rVV10": {"lattice_A": [3.816, 7.511], "thickness_A": 4.6, "polar_shift_A": 0.0, "pairing_A": 1.284}, "r²SCAN": {"lattice_A": [3.837, 7.55], "thickness_A": 4.6, "polar_shift_A": 0.001, "pairing_A": 1.289}, "PBEsol": {"lattice_A": [3.783, 7.466], "thickness_A": 4.56, "polar_shift_A": 0.0, "pairing_A": 1.256}, "LDA": {"lattice_A": [3.757, 7.402], "thickness_A": 4.54, "polar_shift_A": 0.0, "pairing_A": 1.242}, "r²SCAN+rVV10_bonds_A": ["Nb: 2 O at 1.91, 2 I at 2.78, 2 I at 2.90"], "tension_along_x_and_y_N_per_m": {"r²SCAN+rVV10": [-3.44, -0.08], "r²SCAN": [-2.35, -0.1], "PBEsol": [-5.0, -0.05], "LDA": [-5.45, -0.04]}, "gap_eV": {"r²SCAN+rVV10": 0.926, "r²SCAN": 0.957, "PBEsol": 0.602, "PBEsol with spin–orbit coupling": 0.534, "LDA": 0.521, "HSE06": 1.482}, "valence_and_conduction_edges_against_the_vacuum_above_eV": {"r²SCAN+rVV10": [-5.451, -4.525], "r²SCAN": [-5.491, -4.533], "PBEsol": [-5.156, -4.554], "PBEsol with spin–orbit coupling": [-5.067, -4.533], "LDA": [-5.276, -4.755], "HSE06": [-5.742, -4.261]}, "their_places": {"r²SCAN+rVV10": ["Γ", "Γ"], "PBEsol with spin–orbit coupling": ["Γ", "Γ"], "HSE06": ["Γ", "Γ"]}}, "other_forms'_energies_on_that_lattice_meV_per_cell": {"with no polar shift": {"r²SCAN+rVV10": 0.0, "r²SCAN": 0.0, "PBEsol": 0.0, "LDA": 0.0}, "with the cell's two metals shifted opposite ways": {"r²SCAN+rVV10": "relaxes to no shift", "r²SCAN": "relaxes to no shift", "PBEsol": "relaxes to no shift", "LDA": "relaxes to no shift"}}, "r²SCAN+rVV10_structure_relaxed_from_a_polar_start": {"cell_A": [[3.8159, 0.0, 0.0], [0.0, 7.5112, 0.0], [0.0, 0.0, 19.0]], "fractional_positions": {"Nb": "0.0127 0.7927 0.5000; 0.0127 0.2073 0.5000", "O": "0.5127 0.7859 0.5000; 0.5127 0.2141 0.5000", "I": "0.0127 0.0000 0.6212; 0.0127 0.0000 0.3788; 0.0127 0.5000 0.5995; 0.0127 0.5000 0.4005"}}, "run_times": ["r²SCAN+rVV10 relaxation in VASP, 3 runs (8 atoms): 852 to 1,819 s each on 32 vCPUs (AMD EPYC, Intel Xeon).", "r²SCAN+rVV10 relaxation in VASP, 4 runs (8 atoms): 343 to 1,290 s each on 16 vCPUs (AMD EPYC, Intel Xeon).", "r²SCAN+rVV10 single point and bands in VASP (8 atoms): 485 s on 32 vCPUs (AMD EPYC).", "r²SCAN relaxation in VASP, 3 runs (8 atoms): 273 to 1,863 s each on 16 vCPUs (AMD EPYC).", "r²SCAN single point and bands in VASP (8 atoms): 763 s on 32 vCPUs (AMD EPYC).", "r²SCAN relaxation in VASP, 2 runs (8 atoms): 1,023 to 1,554 s each on 32 vCPUs (AMD EPYC, Intel Xeon).", "PBEsol relaxation in VASP, 4 runs (8 atoms): 310 to 1,890 s each on 8 vCPUs (AMD EPYC).", "PBEsol single point and bands in VASP (8 atoms): 361 s on 16 vCPUs (Intel Xeon).", "PBEsol single point and bands with spin–orbit coupling in VASP (8 atoms): 1,277 s on 32 vCPUs (AMD EPYC).", "PBEsol relaxation in VASP, 2 runs (8 atoms): 646 to 1,030 s each on 16 vCPUs (AMD EPYC).", "LDA relaxation in VASP, 4 runs (8 atoms): 247 to 2,030 s each on 8 vCPUs (AMD EPYC).", "LDA single point and bands in VASP (8 atoms): 450 s on 16 vCPUs (AMD EPYC).", "LDA relaxation in VASP, 2 runs (8 atoms): 742 to 1,616 s each on 16 vCPUs (AMD EPYC, Intel Xeon).", "HSE06 single point in VASP (8 atoms): 1,494 s on 32 vCPUs (AMD EPYC).", "r²SCAN+rVV10 single points with spin in VASP (8 atoms): 1,196 s on 16 vCPUs (AMD EPYC)."]}